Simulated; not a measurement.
{"formula": "Pa2Ir6B", "space_group": "Fm-3m", "property": "relaxed structure and formation energy", "method": {"name": "r²SCAN", "program": "dft", "known_error": "On compounds of Pa to Cm in our tests, with or without rVV10, it missed over 50 measured formation enthalpies by 0.07 to 0.08 eV per atom and 147 volumes by 2.2% on average. Its competing phases and elements may have used any of our builds. Put on one zero, their energies agreed within 0.13 meV per atom in nine of ten, but about one magnetic run in fifty ended in another state."}, "notes": ["A learned potential took the relaxation's first steps, and DFT finished it. No distortion of lower symmetry was looked for, except any that an order of spins or orbitals brings, so the crystal may be unstable against one.", "The values with spin–orbit coupling rest on a further run, with no atom moved. All the others leave it out. With Pa to Cm we haven't tested the coupling's effect on the formation energy against measurement, and it can differ much between functionals and between programs.", "The hull is built from a list of measured and predicted phases of these elements, in the same method. Most of those were relaxed by a learned potential and then loosely by DFT, which in a few left the potential's cell as it was.", "In our tests the cohesive energies of 22 transition metals missed by 0.4 eV per atom on average, and a compound carries its elements' errors in proportion.", "In our tests the cohesive energies of Th to Cm missed by up to 1 eV per atom.", "The states at the Fermi level are averaged over about 0.1 eV.", "Our list of phases has no other structure of this formula, so none was compared.", "Few compounds of Pa have been made, so a missing competing phase is likelier than usual.", "Protactinium has no stable isotope, so this crystal is radioactive.", "DFT can miss strong correlation in the 5f bands of protactinium, so the real states at the Fermi level may be quite different."], "structure": {"cell": {"a": 8.285}, "sites": [["Pa", "8c", 0.25, 0.25, 0.25], ["Ir", "24e", 0.2567, 0, 0], ["B", "4a", 0, 0, 0]], "relaxed_in": "r²SCAN", "before_relaxation": {"source": "a calculated one, made by putting other elements into a structure from the Materials Project or the Crystallography Open Database and relaxing it with the learned potential PET-OMat", "space_group": "Fm-3m", "cell": {"a": 8.33}, "sites": [["Pa", "8c", 0.25, 0.25, 0.25], ["Ir", "24e", 0.2565, 0, 0], ["B", "4a", 0, 0, 0]]}}, "values": {"formation_energy_eV_per_atom": -0.846, "energy_above_hull_meV_per_atom": 0, "cohesive_energy_eV_per_atom": 7.7, "band_gap_eV": 0.0, "states_at_fermi_level_per_eV_per_atom": 0.47, "unenhanced_sommerfeld_coefficient_mJ_per_K2_per_mol_of_atoms": 1.11, "density_g_per_cm3": 18.99, "volume_Å3_per_atom": 15.8, "magnetic_order": "none", "formation_energy_with_spin_orbit_eV_per_atom": -0.854, "band_gap_with_spin_orbit_eV": 0.0, "states_at_fermi_level_with_spin_orbit_per_eV_per_atom": 0.5, "dimensions_of_bonding": 3, "is_polar": false, "nearest_neighbours_Å": {"Ir–B": 2.13, "Pa–Ir": 2.93}, "neighbours": {"Pa": "12 Ir at 2.93 Å [cuboctahedron]", "Ir": "1 B at 2.13 Å, 8 Ir (4 at 2.85 and 4 at 3.01 Å) and 4 Pa at 2.93 Å", "B": "6 Ir at 2.13 Å [BIr₆ octahedron]"}, "lowest_mixture_of_other_formulas": [{"formula": "PaIr3", "space_group": "Pm-3m", "share_of_atoms": 0.667, "formation_energy_eV_per_atom": -0.893, "structure_is_from": "the Materials Project"}, {"formula": "PaIr3B2", "space_group": "P6/mmm", "share_of_atoms": 0.333, "formation_energy_eV_per_atom": -0.713, "structure_is_by_analogy": true}], "energy_above_that_mixture_meV_per_atom": -13}, "notes_on_the_results": {"notes": ["The formation energy is relative to tetragonal Pa, fcc Ir and α-rhombohedral B.", "The relaxed crystal is itself among the listed phases, one from Alexandria.", "No lower state came from starting with parallel spins."]}, "run_times": {"relaxation_and_ground_state": ["The learned potential PET-MAD, first guess at the structure, which DFT may not use (9 atoms): 10 s on 4 vCPUs (Intel Xeon).", "r²SCAN single point, 5 runs (9 atoms): from 7 s (6×6×6 k-mesh, light settings) to 13 s (6×6×6 k-mesh, spin-polarised, light settings) on 4 vCPUs (Intel Xeon), summing to 52 s.", "r²SCAN relaxation (9 atoms, 7×7×7 k-mesh, 5 steps): 11 s on 4 vCPUs (Intel Xeon).", "r²SCAN single point with band energies (9 atoms, 7×7×7 k-mesh, bands at 68 k-points): 15 s on 4 vCPUs (Intel Xeon).", "r²SCAN single point with density of states (9 atoms, 5×5×5 k-mesh, 10×10×10 k-mesh for the density of states): 12 s on 4 vCPUs (Intel Xeon).", "r²SCAN+SOC single point with density of states (9 atoms, 5×5×5 k-mesh, 10×10×10 k-mesh for the density of states): 12 s on 16 vCPUs (Intel Xeon).", "Together these used 9.9 vCPU-minutes."]}}